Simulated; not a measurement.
{"formula": "Rb3ErSc2Se6", "space_group": "C2/m", "property": "effective masses", "method": {"name": "r²SCAN+rVV10 without spin–orbit coupling or phonons, as the bare bands' conductivity masses, averaged over each edge's carriers at 300 K", "program": "Our DFT code and BoltzTraP2 26.3.1", "known_error": "We have no test with 4f electrons in the core, and in our tests against HSE06 with spin–orbit coupling, r²SCAN's mean masses were 8% off for the electrons of 12 semiconductors and 13% off for the holes of nine, which were mostly too light."}, "notes": ["A carrier's mass is the harmonic mean over directions.", "The distance to the next band is the least at one k-point, among the states within 0.1 eV of the edge.", "Real 4f levels, which are left out, can lie within the gap, and then take the place of a band edge.", "Coordinates of k are in the reciprocal axes of the conventional cell.", "The remaining notes are on the crystal's structure and ground state.", "Er is calculated as trivalent, with its 4f electrons held in the core, so their moment and levels are left out. Its PAW file is pslibrary's, regenerated with an added f projector that was set by agreement with VASP.", "The gap in r²SCAN+rVV10 is typically 20 to 30% too narrow, by our tests."], "structure": {"cell": {"a": 7.013, "b": 12.145, "c": 8.2, "beta": 106.58}, "sites": [["Rb", "2a", 0, 0, 0], ["Rb", "4g", 0, 0.3359, 0], ["Er", "2d", 0, 0.5, 0.5], ["Sc", "4h", 0, 0.1669, 0.5], ["Se", "4i", 0.2206, 0, 0.6897], ["Se", "8j", 0.235, 0.3287, 0.6908]], "relaxed_in": "r²SCAN+rVV10", "starting_structure": "a calculated one from the Alexandria database"}, "values": {"electron_mass_mₑ": 0.66, "electron_masses_by_direction_mₑ": {"along b": 0.57, "at 2° from a": 0.58, "at 2° from the normal to the ab plane": 0.94}, "electron_density_of_states_mass_mₑ": 1.6, "effective_density_of_conduction_states_at_300_K_per_cm3": 5.2e+19, "conduction_bottom_at": "zone-boundary point k = (0, 1, 0)", "distance_to_the_next_conduction_band_eV": 0.23, "hole_mass_mₑ": 0.65, "hole_masses_by_direction_mₑ": {"along a": 0.46, "along b": 0.46, "normal to the ab plane": 3.9}, "hole_density_of_states_mass_mₑ": 1.3, "effective_density_of_valence_states_at_300_K_per_cm3": 3.9e+19, "valence_top_at": "Γ", "distance_to_the_next_valence_band_eV": 0.0}, "ground_state": {"method": "r²SCAN+rVV10", "program": "our DFT code", "energy_above_hull_meV_per_atom": 4, "magnetic_order_without_4f_moments": "none"}, "notes_on_the_results": {"notes": ["Two bands meet at the valence top, to within 5 meV."]}, "run_times": {"this_property": ["Our DFT code, r²SCAN+rVV10 single point with band energies, 6 runs (12 atoms, 30 k-points): from 11 s (bands at 62 k-points) to 30 s (bands at 266 k-points) on 16 vCPUs, summing to 1.8 min.", "BoltzTraP2, band interpolation and Boltzmann transport (12 atoms, 6 bands, 640 irreducible k-points): 29 s on 4 vCPUs (Intel Xeon).", "Together these used 31 vCPU-minutes."]}}